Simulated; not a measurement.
{"formula": "MnRhIrO6", "space_group": "P-31c", "property": "relaxed structure and formation energy", "method": {"name": "r²SCAN+U (U = 1.7 eV on Mn)", "program": "our DFT code", "known_error": "On oxides and halides with a U in our tests, it missed measured formation enthalpies by 0.03 eV per atom and volumes by 1% on average. Its competing phases and elements may have used any of our builds. Put on one zero, their energies agreed within 0.13 meV per atom in nine of ten, but about one magnetic run in fifty ended in another state."}, "notes": ["A learned potential took the relaxation's first steps, and DFT finished it. No distortion of lower symmetry was looked for, except any that an order of spins or orbitals brings, so the crystal may be unstable against one.", "The values with spin–orbit coupling rest on a further run, with no atom moved and the spins started along c. All the others leave it out. In our tests on six compounds, our DFT code and VASP differed by 0.01 eV per atom on average in the coupling's effect on the formation energy.", "The hull is built from a list of measured and predicted phases of these elements, in the same method. Most of those were relaxed by a learned potential and then loosely by DFT, which in a few left the potential's cell as it was.", "The energies of the metals with a U, and of O₂, F₂ and Cl₂, each have a shift that is fitted to measured formation enthalpies.", "The states at the Fermi level are averaged over about 0.1 eV.", "The formation energy is relative to Mn's fitted energy, fcc Rh, fcc Ir and O₂'s fitted energy.", "Our list of phases has no other structure of this formula, so none was compared.", "The magnetic orders were compared without spin–orbit coupling, which is strong on Rh and Ir, and can change which is lowest.", "r²SCAN+U can choose the wrong magnetic order, or give one to a crystal that really has none."], "caution": "Some of these results are doubtful; see the notes after them.", "values": {"formation_energy_eV_per_atom": -1.178, "energy_above_hull_meV_per_atom": 153, "band_gap_eV": 0.0, "states_at_fermi_level_per_eV_per_atom": 0.34, "unenhanced_sommerfeld_coefficient_mJ_per_K2_per_mol_of_atoms": 0.79, "density_g_per_cm3": 7.76, "volume_Å3_per_atom": 10.6, "magnetic_order": "ferrimagnetic", "kind_of_order_is_decided_in_this_method": false, "net_moment_μB_per_formula_unit": 1.0, "formation_energy_with_spin_orbit_eV_per_atom": -1.189, "band_gap_with_spin_orbit_eV": 0.0, "states_at_fermi_level_with_spin_orbit_per_eV_per_atom": 0.37, "dimensions_of_bonding": 3, "is_polar": false, "nearest_neighbours_Å": {"Ir–O": 1.95, "Rh–O": 1.98, "Mn–O": 2.06}, "neighbours": {"Mn": "6 O at 2.06 Å [MnO₆ octahedron, angles 86 to 94°]", "Rh": "6 O at 1.98 Å [RhO₆ octahedron, angles 84 to 93°]", "Ir": "6 O at 1.95 Å [IrO₆ octahedron, angles 85 to 93°]", "O": "1 Ir at 1.95 Å, 1 Rh at 1.98 Å and 1 Mn at 2.06 Å"}, "shortest_distances_of_other_pairs_Å": {"Rh–Ir": 2.91, "Mn–Rh": 3.63, "Mn–Ir": 3.63}, "lowest_mixture_of_other_formulas": [{"formula": "RhIrO4", "space_group": "Cmmm", "share_of_atoms": 0.667, "formation_energy_eV_per_atom": -1.079, "structure_is_from": "OQMD"}, {"formula": "MnO2", "space_group": "P4_2/mnm", "share_of_atoms": 0.333, "formation_energy_eV_per_atom": -1.836, "structure_is_from": "the Materials Project"}], "energy_above_that_mixture_meV_per_atom": 153}, "structure": {"cell": {"a": 5.034, "c": 8.692}, "sites": [["Mn", "2b", 0, 0, 0], ["Rh", "2c", "1/3", "2/3", 0.25], ["Ir", "2d", "2/3", "1/3", 0.25], ["O", "12i", 0.0043, 0.3487, 0.6265]], "relaxed_in": "r²SCAN+U (U = 1.7 eV on Mn)", "before_relaxation": {"source": "a calculated one from the Alexandria database", "space_group": "P-31c", "cell": {"a": 5.13, "c": 8.961}, "sites": [["Mn", "2b", 0, 0, 0], ["Rh", "2c", "1/3", "2/3", 0.25], ["Ir", "2d", "2/3", "1/3", 0.25], ["O", "12i", 0.0053, 0.3546, 0.6289]]}}, "notes_on_the_results": {"notes": ["Through its 6 O, Mn shares corners with 6 Rh and 6 Ir. Through its 6 O, Rh shares edges with 3 Ir, and corners with 6 Mn. Through its 6 O, Ir shares edges with 3 Rh, and corners with 6 Mn.", "Occupations of the d shells' natural orbitals, out of 1 for each spin, with U = 1.7 eV on Mn: Mn, majority 0.99 × 2, 0.98, 0.80 × 2 and minority 0.15 × 2, 0.06, 0.04 × 2.", "The electrons with a U may settle in several states, and this is the lowest that a search found in this cell.", "The crystal comes out as a metal with its U, which suits insulators: a U favours moments, and an order of charges or orbitals that would open a gap can be missed."]}, "run_times": {"relaxation_and_ground_state": ["The learned potential PET-OMat, first guess at the structure, which DFT may not use (18 atoms): 10 s on 4 vCPUs (Intel Xeon).", "Our DFT code, r²SCAN+U single point, 13 runs (18 atoms, spin-polarised): from 10 s (48 k-points, light settings) to 26 s (48 k-points) on 4 vCPUs (AMD EPYC), summing to 3.8 min.", "Our DFT code, r²SCAN+U single point, 13 runs (spin-polarised): from 9 s (18 atoms, 192 k-points, light settings) to 3.2 min (72 atoms, 112 k-points) on 16 vCPUs (AMD EPYC), summing to 7.9 min.", "Our DFT code, r²SCAN+U search for the lowest filling of the orbitals, 2 runs (18 atoms, 18 k-points, spin-polarised, light settings): 14 to 82 s each on 4 vCPUs (AMD EPYC).", "Our DFT code, r²SCAN+U relaxation (18 atoms, 320 k-points, spin-polarised, 6 steps): 1.9 min on 16 vCPUs (AMD EPYC).", "Our DFT code, r²SCAN+U single point, 7 runs (spin-polarised, light settings): from 15 s (18 atoms, 196 k-points) to 2.9 min (72 atoms, 48 k-points) on 16 vCPUs (AMD EPYC), summing to 6.9 min.", "Our DFT code, r²SCAN+U relaxation, 2 runs (spin-polarised): 2.2 min (36 atoms, 90 k-points, 12 steps) and 4.2 min (72 atoms, 60 k-points, 14 steps) on 16 vCPUs (AMD EPYC).", "Our DFT code, r²SCAN+U single point with band energies, 2 runs (18 atoms, 600 k-points, spin-polarised): 19 s (bands at 21 k-points) and 26 s (bands at 151 k-points) on 16 vCPUs (AMD EPYC).", "Our DFT code, r²SCAN+U single point with density of states (18 atoms, 144 k-points, 1,152-point k-mesh for the density of states, spin-polarised): 16 s on 16 vCPUs (Intel Xeon).", "Our DFT code, r²SCAN+U+SOC single point with density of states (18 atoms, 144 k-points, 1,152-point k-mesh for the density of states): 50 s on 16 vCPUs (AMD EPYC).", "Together these used 7.0 vCPU-hours."]}}